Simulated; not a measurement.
{"formula": "SrCuSeF", "space_group": "P4/nmm", "property": "orbital make-up of the electronic states", "method": {"name": "r²SCAN, with Löwdin's projections of the states", "program": "our DFT code", "known_error": "In our tests on 61 crystals, our DFT code and VASP agreed within 0.05 eV on a centre and 1 point on a share nine times in ten, but another choice of orbitals often changes a share by 10 to 60% of itself, and typically moves a centre by 0.1 eV, or by 0.3 for an early metal's d and 0.7 for a metal's p."}, "notes": ["Our DFT code projects the states on free atoms' orbitals, made orthogonal by Löwdin's method, and our own script averages over energy, so counts and shares are approximate.", "A shell's centre is the mean energy of the middle 80% of its filled states, over all its element's atoms, and its marks are the means around their 10% and 90% points. Its count includes its share of the bonds, so a formally empty shell has one too.", "What a shell has below the lowest energy that is counted, as in the 2s bands of N, O and F, is left out, so its count can be short.", "Energies are from the valence-band top, and states are counted down to −12 eV. A shell may have gaps between its marks, so its centre is a mean and needn't be a level. Weight in a distant band can pull a mark far out, and the centre too.", "The shares of the highest filled and the lowest empty state are means over any states that are degenerate with them. Those within 0.3 eV can differ, since a flatter band nearby can outweigh that state.", "The empty d shell of Sr is projected on for the shares, and not for the counts.", "The d shell of Sr is wide enough to take in part of the neighbours' states, so its weight in the filled states can be too high.", "These states are calculated without spin–orbit coupling, which would split Se 4p.", "The remaining notes are on the crystal's structure and ground state.", "r²SCAN puts Cu's and Ag's filled d levels too high, so such a compound's gap is typically 0.6 to 1.1 eV too narrow, and can close."], "caution": "Some of these results are doubtful; see the notes after them.", "structure": {"origin_choice": 2, "cell": {"a": 4.051, "c": 8.842}, "sites": [["Sr", "2c", 0.25, 0.25, 0.3392], ["Cu", "2a", 0.75, 0.25, 0], ["Se", "2c", 0.25, 0.25, 0.8317], ["F", "2b", 0.75, 0.25, 0.5]], "relaxed_in": "r²SCAN", "starting_structure": "a calculated one from the Materials Project"}, "values": {"filled_shells": {"Cu 3d": {"electrons_per_atom": 9.8, "centre_eV": -1.99, "lower_mark_eV": -3.6, "upper_mark_eV": -0.8}, "Se 4p": {"electrons_per_atom": 5.2, "centre_eV": -3.53, "lower_mark_eV": -5.4, "upper_mark_eV": -0.7}, "F 2p": {"electrons_per_atom": 5.8, "centre_eV": -6.1, "lower_mark_eV": -6.6, "upper_mark_eV": -5.4}}, "shares_within_0.3_eV_of_the_valence_band_top_percent": {"Se 4p": 47, "Cu 3d": 46, "Sr 4d": 4, "the rest": 2}, "shares_within_0.3_eV_of_the_conduction_band_bottom_percent": {"Se 4p": 13, "Sr 4d": 2, "F 2p": 1, "the rest": 84}, "shares_of_the_highest_filled_state_percent": {"Se 4p": 52, "Cu 3d": 44, "Sr 4d": 3, "the rest": 1}, "shares_of_the_lowest_empty_state_percent": {"Se 4p": 10, "Sr 4d": 1, "the rest": 90}}, "ground_state": {"method": "r²SCAN", "program": "our DFT code", "energy_above_hull_meV_per_atom": 0, "magnetic_order": "none"}, "notes_on_the_results": {"notes": ["The rest of the states lies in shells that aren't named, such as most elements' outer s, or in no orbital, as between the atoms. At the conduction-band bottom it is so large that the named shells are a poor description. Most metals' empty p shells aren't projected on, so their neighbours' counts and shares take in part of that weight."]}, "run_times": {"this_property": ["Our DFT code, r²SCAN single point with density of states, 2 runs (8 atoms, 108 k-points, 1,372-point k-mesh for the density of states): 5 to 6 s each on 16 vCPUs (AMD EPYC).", "Of these, the runs added for the analysis of the shells used 96 vCPU-seconds.", "Of these, the runs added for the analysis of the band edges used 80 vCPU-seconds."]}}